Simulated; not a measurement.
{"formula": "NaF", "space_group": "Fm-3m", "property": "the optical frequencies, with the atoms that move in each", "method": {"name": "lattice dynamics at Γ, starting from the crystal as relaxed in r²SCAN+rVV10", "program": "our DFT code", "run_in": "r²SCAN+rVV10", "as_run": ["Our DFT code calculated the vibrations at Γ from displacements in r²SCAN+rVV10, for the relaxed crystal."], "in_general": "The harmonic frequencies at the zone centre of the primitive cell are calculated in the ground state's own method and magnetic order, for a metal or an insulator. They leave out the longitudinal shift, anharmonicity and the rest of the zone, so they can't show that a crystal is stable. Against 15 or more crystals' measurements, r²SCAN's and HSE06's highest frequency was typically 2 or 3% off, more if soft. Our DFT code gives the force constants, or VASP the forces on displaced atoms, from which our own scripts take them. The scripts impose the crystal's symmetry and the acoustic sum rule, and find the modes."}, "notes": ["Our DFT code calculated the vibrations at Γ from displacements in r²SCAN+rVV10, for the relaxed crystal."], "values": {"lowest_optical_vibration_at_Γ_in_cm⁻¹": 272, "highest_vibration_at_Γ_without_the_longitudinal_shift_in_cm⁻¹": 272}, "structure": {"cell": {"a": 4.571}, "sites": [["Na", "4a", 0, 0, 0], ["F", "4b", 0.5, 0.5, 0.5]], "relaxed_in": "r²SCAN+rVV10", "starting_structure": "a measured one from the Crystallography Open Database"}, "notes_on_the_results": {"notes": ["Optical vibrations at Γ in cm⁻¹: 272 (×3). Its kinetic energy is 55% F and 45% Na. In a polar crystal these are the transverse frequencies.", "Each element's frequency in cm⁻¹, if one of its atoms moved in every primitive cell, all in step, with the other atoms held, as a root mean square over sites and directions: Na 183 and F 202. That leaves out the forces between an atom and its own copies, the nearest 3.2 Å away, so an atom that moved alone could be far faster. The root mean square of all the frequencies at Γ, with the three acoustic ones as zero, is 193 cm⁻¹."]}, "run_times": {"this_calculation": ["Our DFT code, r²SCAN+rVV10 finite-difference Γ-point phonons with their ground state (2 atoms, 7×7×7 k-mesh): 13 s on 4 vCPUs (Intel Xeon)."]}}